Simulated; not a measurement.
{"formula": "RbPtPaTe3", "space_group": "Cmcm", "property": "effective masses", "method": {"name": "r²SCAN+rVV10 without spin–orbit coupling or phonons, as the bare bands' conductivity masses, averaged over each edge's carriers at 300 K", "program": "The DFT code and BoltzTraP2 26.3.1"}, "notes": ["A carrier's mass is the harmonic mean over directions.", "The distance to the next band is the least at one k-point, among the states within 0.1 eV of the edge.", "Values are capped at 50 mₑ. A heavier mass is only rough, and the interpolation's noise can make it far too light.", "In reality an actinide's 5f bands are much changed by spin–orbit coupling and by correlation, which are left out, so the figures for any edge that is made of them are only a rough guide.", "Coordinates of k are in the reciprocal axes of the conventional cell.", "The remaining notes are on the crystal's structure and ground state.", "Few compounds of Pa have been made, so a missing competing phase is likelier than usual.", "The ground state's two gaps alone don't show whether spin–orbit coupling has inverted the bands.", "Without spin–orbit coupling, a narrow gap in r²SCAN+rVV10 of a compound of Sb, Te, Hg or Tl can be too wide as well as too narrow.", "With spin–orbit coupling a gap in r²SCAN+rVV10 is usually too narrow, unless the bands are inverted, so it needn't be nearer the real one than the gap without."], "caution": "Some of these results are doubtful; see the notes after them.", "structure": {"cell": {"a": 4.247, "b": 16.45, "c": 10.902}, "sites": [["Rb", "4c", 0, 0.2502, 0.25], ["Pt", "4c", 0, 0.5259, 0.25], ["Pa", "4a", 0, 0, 0], ["Te", "4c", 0, 0.927, 0.25], ["Te", "8f", 0, 0.3722, 0.5579]], "relaxed_in": "r²SCAN+rVV10", "starting_structure": "a calculated one from the Alexandria database"}, "values": {"electron_mass_mₑ": 18, "electron_masses_by_direction_mₑ": {"along a": 6.3, "along c": "over 50", "along b": "over 50"}, "electron_density_of_states_mass_mₑ": 19, "effective_density_of_conduction_states_at_300_K_per_cm3": 2.1e+21, "conduction_bottom_at": "zone-boundary point k = (0.5, 0.5, 0)", "distance_to_the_next_conduction_band_eV": 0.0, "hole_mass_mₑ": 1.3, "hole_masses_by_direction_mₑ": {"along a": 0.49, "along c": 2.7, "along b": "over 50"}, "hole_density_of_states_mass_mₑ": 3.1, "effective_density_of_valence_states_at_300_K_per_cm3": 1.4e+20, "valence_top_at": "zone-boundary point k = (0, 1, 0)", "distance_to_the_next_valence_band_eV": 0.08}, "ground_state": {"method": "r²SCAN+rVV10", "program": "dft", "energy_above_hull_meV_per_atom": 24, "magnetic_order": "none"}, "notes_on_the_results": {"notes": ["Electrons, whose edge lies at the zone-boundary point k = (0.5, 0.5, 0): 6.32 mₑ along a, 110 along c and 380 along b, with a harmonic mean of 17.6. Their density-of-states mass, with all bands and valleys, is 19.3 mₑ. At the edge's own wavevector, the next band lies 0.03 eV higher. Among the states within 0.1 eV of the edge, that vertical distance falls to zero.", "Holes, whose edge lies at the zone-boundary point k = (0, 1, 0): 0.49 mₑ along a, 2.69 along c and 840 along b, with a harmonic mean of 1.25. Their density-of-states mass, with all bands and valleys, is 3.12 mₑ. At the edge's own wavevector, the next band lies 0.31 eV lower. Among the states within 0.1 eV of the edge, that vertical distance falls to about 0.08 eV.", "HSE06 puts the conduction bottom at Γ, so the electrons' masses may differ from these.", "HSE06 puts the valence top at Γ, so the holes' masses may differ from these.", "With spin–orbit coupling the valence top is at Γ, so the holes' masses may differ from these.", "The gap of these bands, 0.35 eV, is well under HSE06's with spin–orbit coupling, 0.87, so their edges may be other states than the real ones, or have other shapes."], "on_the_method": {"known_error": "We have no test on bands as narrow as its electrons', whose masses depend strongly on the functional, and whose real carriers often hop as small polarons."}}, "run_times": {"this_property": ["r²SCAN+rVV10 single point with band energies, 6 runs (12 atoms, 81 k-points): from 12 s (bands at 34 k-points) to 50 s (bands at 229 k-points) on 16 vCPUs (Intel Xeon), summing to 3.7 min.", "BoltzTraP2, band interpolation and Boltzmann transport (12 atoms, 12 bands, 680 irreducible k-points): 15 s on 4 vCPUs (AMD EPYC).", "Together these used 61 vCPU-minutes."]}}